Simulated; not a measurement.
{"formula": "Mg3ZnGa12", "space_group": "P4/mmm", "property": "optical response and colour of a metal", "method": {"name": "r²SCAN", "program": "dft", "known_error": "In our tests on 21 metals, its reflectance near 633 nm missed the measured one by 4 percentage points in the median, but by 19 to 28 in copper, TiN and AuAl₂, and in an earlier test by 38 in VN."}, "notes": ["The spectrum is that of independent particles, without local fields or spin–orbit coupling. The free electrons' damping isn't calculated, but taken as 0.1 eV. The transitions between bands are smeared by 0.1 eV, and their lifetimes, which would smooth peaks and dips, are left out.", "A reflectance is a flat surface's at normal incidence, and the colour is that of its mirror reflection in daylight. They and ε are means over polarisations. The film is free-standing and has that mean ε, and the sunlight is AM1.5G. The sphere is far smaller than the wavelength, and a value for a range is a mean over photon energy.", "The lowest plasmon is taken as the first energy at which ε₁ rises through zero with an ε₂ under 2, or under 5 if that zero is sharp. The strongest peak of energy loss can lie far higher. Over 8 eV ε₁ often grazes zero, so the plasmon can be many eV wide, and another zero could have counted. Its energy hasn't been tested against measurement."], "structure": {"cell": {"a": 4.134, "c": 16.483}, "sites": [["Mg", "1a", 0, 0, 0], ["Mg", "2g", 0, 0, 0.2523], ["Zn", "1b", 0, 0, 0.5], ["Ga", "1c", 0.5, 0.5, 0], ["Ga", "1d", 0.5, 0.5, 0.5], ["Ga", "2h", 0.5, 0.5, 0.2504], ["Ga", "4i", 0, 0.5, 0.1262], ["Ga", "4i", 0, 0.5, 0.3799]], "relaxed_in": "r²SCAN", "starting_structure": "a calculated one from the Alexandria database"}, "values": {"unscreened_plasma_energy_of_free_electrons_eV": 8.76, "least_unscreened_plasma_energy_over_polarisations_eV": 7.82, "polarisation_of_plasmon_and_onset": "across c", "lowest_plasmon_eV": 13.69, "interband_onset_eV": null, "reflectance_percent": {"450 nm": 89, "550 nm": 89, "633 nm": 90, "650 nm": 90}, "permittivity_at_633_nm": {"ε1": -49, "ε2": 20}, "interband_ε2": {"0.5 eV": 145, "0.75 eV": 175, "1 eV": 138, "1.25 eV": 69, "1.5 eV": 38, "2 eV": 19, "3 eV": 6.7, "5 eV": 1.6}, "plasmonic_quality_−ε1/ε2_at_633_nm": 2.4, "colour_CIELAB": {"L*": 96, "a*": 0, "b*": 0, "C*": 0}, "sunlight_absorbed_by_an_opaque_piece_percent": 10, "daylight_through_a_10_nm_film_percent": 10, "width_of_hyperbolic_range_eV": 0.0, "absorption_of_a_small_sphere_in_water_um2_per_um3": {"400 to 700 nm": 3.2, "700 to 1350 nm": 0.7}, "mean_interband_ε2_from_800_to_2500_nm": 114}, "ground_state": {"method": "r²SCAN", "program": "dft", "energy_above_hull_meV_per_atom": 93, "magnetic_order": "none"}, "notes_on_the_results": {"notes": ["The free electrons' plasma energy is 8.76 eV (9.2 across c and 7.8 along c). The plasmon is given for light polarised across c, where the crystal conducts best. With the transitions between bands, the lowest plasmon lies at 13.69 eV, where that polarisation's ε₁ rises through zero and ε₂, with the free electrons' part, is 0.09.", "For light polarised across c, the ε₂ of the transitions between bands is already over 1 at 0.3 eV, the lowest energy that is looked at, so no onset is given. A clear window, in which it stays under 1 just above the plasmon, is looked for only where the plasmon lies under 5 eV.", "The absorption of a small sphere of it in water has no strong, clear peak between 0.5 and 5 eV, but rises to 36 μm² per μm³ by 5 eV. The sphere's plasmon needs ε₁ near −3.5 and a small ε₂."]}, "run_times": {"this_property": ["r²SCAN single point with independent-particle optics (16 atoms, 256 k-points, 128-point k-mesh for the optics, 186 bands, k·p interpolation between the k-points): 2.1 min on 4 vCPUs (AMD EPYC)."]}}